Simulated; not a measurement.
{"formula": "Ca2LaNbO6", "space_group": "Pc", "property": "point defect", "of": {"defect": "interstitial H"}, "method": {"name": "r²SCAN supercell at one k-point, searched from several starting structures in PBEsol, corrected for its size, and set against HSE06's band edges", "program": "VASP 6.6.1, with our DFT code for the band edges and the permittivity, and pydefect 0.10.1 for the correction"}, "notes": ["Charges from +1 to −1 were calculated, in a supercell of 80 atoms whose images lie 11.3 Å apart. There, at one mean-value k-point, away from Γ, VASP relaxed eleven defect structures with PBEsol, and then, with r²SCAN, the best at each charge that the defect held. A relaxation stops, often at its first step in the second functional, once it is predicted to gain under 4 meV more in the first or 8 meV in the second, and that gain is counted. One that runs out of steps may have up to 50 meV left. The size correction (after Kumagai and Oba) uses a static permittivity of 25 to 46 by axis.", "Only its likeliest places were calculated, so a lower one may have been missed. Only the nearest neighbours are listed, so longer bonds may be left out.", "The remaining notes are on the crystal's structure and ground state.", "In a wide-gap oxide of Ti, V, Nb, Ta, Mo or W, the gap in r²SCAN is typically 0 to 15% below the measured edge of absorption, by our tests."], "caution": "Some of these results are doubtful; see the notes after them.", "structure": {"cell": {"a": 5.658, "b": 5.903, "c": 9.924, "beta": 124.66}, "sites": [["Ca", "2a", 0, 0.1942, 0], ["Ca", "2a", 0.2284, 0.2478, 0.7461], ["La", "2a", 0.461, 0.3036, 0.4913], ["Nb", "2a", 0.7265, 0.2474, 0.2437], ["O", "2a", 0.0674, 0.0676, 0.2998], ["O", "2a", 0.3893, 0.4273, 0.1934], ["O", "2a", 0.4823, 0.0314, 0.6762], ["O", "2a", 0.617, 0.2978, 0.0165], ["O", "2a", 0.8454, 0.1949, 0.4751], ["O", "2a", 0.9694, 0.4706, 0.8139]], "relaxed_in": "r²SCAN", "starting_structure": "a guess, made by putting other elements into another crystal's structure, and relaxing or resizing it with learned potentials"}, "values": {"stable_charges": null, "transition_levels": null, "formation_energy_with_fermi_level_at_valence_band_top_eV": null, "formation_energy_with_fermi_level_in_mid_gap_eV": null}, "ground_state": {"method": "r²SCAN", "program": "our DFT code", "energy_above_hull_meV_per_atom": 0, "magnetic_order": "none"}, "notes_on_the_results": {"notes": ["The band edges are HSE06's, by our DFT code, 5.1 eV apart. Aligned by the mean electrostatic potential, HSE06's valence-band top lies 0.72 eV below r²SCAN's, and its conduction-band bottom 0.42 eV above r²SCAN's, whose gap is 3.96 eV with the supercell's settings. Unless it is said below, a deep level stays put while those edges move, so its depth changes by that edge's shift.", "The defect's levels aren't settled, since at a charge of 0 a run didn't finish or didn't settle.", "The study goes on without counting those runs of the defect, so none of the numbers below is settled. As the Fermi level rises through the gap, the defect's charge goes from +1 to −1. (+1/−1) lies 3.95 eV above the valence-band top and 1.15 eV below the conduction-band bottom. It takes more than one electron at once (negative U), and there the charge 0 lies 0.29 eV higher with its electron self-trapped (and its self-interaction taken out). A missing state could only deepen the donor and acceptor levels.", "At a charge of +1, it has 1 O at 1.00 Å. At a charge of −1, it has 1 Nb at 1.84 Å, 2 O at 2.12 to 2.19 Å, 1 La at 2.18 Å and 1 Ca at 2.30 Å, and one O atom has moved 0.8 Å away from it.", "Formation energy, not settled: 0.59 eV with the Fermi level in mid-gap (−1.96 eV at the valence-band top and 0.84 eV at the conduction-band bottom), under the conditions of growth that favour the defect most, with a chemical potential, counted from the element at 0 K, of −0.71 eV for H, in equilibrium with H₂ gas at 1000 K and 1 bar. Steam and other gaseous compounds are counted only as solids at 0 K, so in a crystal that hydrogen reduces easily the true energy is higher. Where the energy is below zero, the defect would form until it had moved the Fermi level. From H₂ gas at 1000 K and 1 bar, whatever else that would form, H⁺ costs −1.96 eV with the Fermi level at the valence-band top.", "At a charge of 0 the defect can capture a hole from the valence-band top, which frees 4.24 eV. Its luminescence isn't settled, since its levels aren't, so these numbers are only for information. The atoms then move, by 2.3 amu^½ Å in mass-weighted distance, and give 0.98 eV to phonons, so the emission peaks at 3.26 eV. Of that relaxation, 0.36 eV is the correction for the cell's size, mostly for the ions' polarisation beyond it. The motion and its forces are only those within the cell. By the forces that set off that motion, the phonons' mean energy is 76 meV, and so the Huang–Rhys factor is 13. That makes the band 0.64 eV wide at half its height in the cold, and 0.68 eV at 300 K. The two states' parabolas cross 2.7 eV up, which is the classical barrier to capture without light. Any error in HSE06's gap passes into these energies. This capture is at the level (+1/0), 4.24 eV above the valence-band top and 0.86 eV below the conduction-band bottom. That isn't among the levels above, since the state at a charge of 0 misses being stable by 0.29 eV where it comes nearest. In that state the electron traps itself. 76% of its orbital is on one Nb. The Nb's 6 bonds to O, of 1.91 to 2.29 Å, lengthen by between 0.01 and 0.11 Å.", "At a charge of 0 at least one starting structure didn't settle, or rearranged the whole cell, and is left out."], "on_the_method": {"known_error": "This sort of defect wasn't checked systematically, but donors' levels deeper than 0.1 eV were 0.4 eV from measured ones on average, and anion vacancies' 0.6 eV; formation energies were 0.5 eV off for Schottky and Frenkel pairs, nearly all in halides, and a like calculation of neutral oxygen vacancies was 0.8 eV off."}}, "run_times": {"this_property": ["Our DFT code, r²SCAN single point (20 atoms, 36 k-points): 14 s on 4 vCPUs (AMD EPYC).", "Our DFT code, HSE06 single point with band energies (20 atoms, 24 k-points, bands at 3 k-points): 99 s on 16 vCPUs (AMD EPYC).", "Our DFT code, r²SCAN single point with band energies (20 atoms, 80 k-points, bands at 4 k-points): 27 s on 4 vCPUs (AMD EPYC).", "Our DFT code, r²SCAN DFPT Γ-point phonons, permittivity and Born charges with their ground state (20 atoms, 36 k-points, further k-points of its own for the field's response): 48 s on 16 vCPUs (AMD EPYC).", "pydefect, finite-size charge corrections, 18 runs: 2 to 4 s each on 4 vCPUs, summing to 54 s.", "Its runs, timed or not, include those on the perfect crystal, and any on an element, but not those behind its hull of competing phases."]}}